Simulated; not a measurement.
{"formula": "Sc3PdS", "space_group": "Cmcm", "property": "plasma frequency and Fermi velocity", "method": {"name": "r²SCAN", "program": "The DFT code and BoltzTraP2 26.3.1", "known_error": "In our tests on 28 metals, its plasma frequencies missed the measured ones by 13% in the median and were mostly too high, most of all in the magnets Fe and FeSn, at 1.7 and 2.6 times the measured."}, "notes": ["BoltzTraP2 interpolated the bands from 484 irreducible k-points. The sums over the Fermi surface are at 300 K, without spin–orbit coupling. The plasma frequency is Drude's, unscreened. All electrons are taken to have one mean free path λ, which isn't calculated. Correlations that make electrons heavier are left out."], "values": {"plasma_frequency_eV": 2.41, "rms_fermi_velocity_1e5_m_per_s": 2.72, "resistivity_times_mean_free_path_1e-16_ohm_m2": 23.9, "lowest_plasma_frequency_eV": 1.54, "highest_plasma_frequency_eV": 3.37, "resistivity_times_mean_free_path_along_best_axis_1e-16_ohm_m2": 13.1, "resistivity_times_mean_free_path_along_worst_axis_1e-16_ohm_m2": 51.3}, "structure": {"cell": {"a": 3.535, "b": 11.79, "c": 9.572}, "sites": [["Sc", "4c", 0, 0.0729, 0.25], ["Sc", "8f", 0, 0.354, 0.0749], ["Pd", "4c", 0, 0.7469, 0.25], ["S", "4a", 0, 0, 0]], "relaxed_in": "r²SCAN", "starting_structure": "a calculated one from the Open Quantum Materials Database"}, "ground_state": {"method": "r²SCAN", "program": "dft", "energy_above_hull_meV_per_atom": 41, "magnetic_order": "none"}, "notes_on_the_results": {"notes": ["The plasma frequency is 3.37 eV along a, 1.94 along b and 1.54 along c, with a root mean square of 2.41. On their own k-mesh, these sums have 0.60 states per eV and atom at the Fermi level.", "The resistivity times λ is 13.1 × 10⁻¹⁶ Ω m² along a, 34.2 along b and 51.3 along c, with a harmonic mean of 23.9."]}, "run_times": {"this_property": ["r²SCAN single point with band energies, 5 runs (10 atoms, 288 k-points): from 11 s (bands at 88 k-points) to 22 s (bands at 320 k-points) on 16 vCPUs (AMD EPYC), summing to 79 s.", "BoltzTraP2, band interpolation and Boltzmann transport, 3 runs (10 atoms, 8 bands): from 3 s (88 irreducible k-points) to 4 s (484 irreducible k-points) on 4 vCPUs (AMD EPYC), summing to 10 s.", "Together these used 22 vCPU-minutes."]}}